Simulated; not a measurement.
{"compound": "Mo(C12H10N3)2(NtBu)2", "formula": "C32H38MoN8", "g_per_mol": 630.7, "ligands_with_charges_guessed_from_their_bond_lengths": {"C12H10N3": "c1ccc(N=N[N-]c2ccccc2)cc1, bound by 2 N", "NtBu": "CC(C)(C)[N-2], bound by 1 N"}, "crystal": "The start is a measured structure (at 295 K, El-Kadri et al., 2006, doi:10.1039/b515378f; COD 7006917). As it's used here, it's in P2_1/c and is made of molecules, with 4 C32H38MoN8 in a primitive cell.", "method": "Plane-wave PAW DFT in VASP 6.6.1, at 520 eV, without spin–orbit coupling. rev-vdW-DF2 relaxed the crystal, with its cell and in its starting symmetry unless a mode at Γ proved clearly unstable, and the free molecule. r²SCAN-D4, r²SCAN+rVV10 and, in all but the dearest crystals, PBE0-D4 are single points on those structures. The compound is taken to stay this crystal and to evaporate whole: melting, other crystal forms, the loss of a ligand and decomposition weren't calculated, so a value doesn't show that it can be sublimed. Each molecule is in a cube that keeps it over 9 Å from its images, with a dipole correction. The crystal's k-mesh is 2×1×1 for its energies, in a primitive cell of 10.5×16.7×19.5 Å, and repeats over at least 10.5 Å for its relaxation. PBE0's exact exchange is cut off at 7 Å in both phases. No larger or smaller molecule was tried in the vapour. Its vibrations weren't calculated, so it has no vapour pressure, and the crystal's stability is untested.", "known_errors": ["In a check against measurements, rev-vdW-DF2 met our marks for enthalpies and temperatures, but missed our mark for changes between like compounds. They're mostly halides, carbonyls, cyclopentadienyls and β-diketonates, with no amide or alkoxide. Some vibrations, single points and gases' shapes were redone after its first scores.", "On 69 measured crystals the enthalpy's mean error was 13% in rev-vdW-DF2, 13% in r²SCAN-D4, 19% in r²SCAN+rVV10 and 11% in PBE0-D4, with biases of +8%, +3%, +17% and +3%. Part of that is the measurements', as two of one compound differ by 13% on average, in the 39 that have several. In rev-vdW-DF2 the change between 92 like pairs was off by 14 kJ/mol (81% of its mean size), with the right sign in 40 of the 53 changes of 10 kJ/mol or more.", "On 29, the kelvins at which a measured pressure is reached were off by 8%, 12%, 8% and 12%, in that order of methods, and the pressures by a mean 1.0, 1.6, 1.0 and 1.7 powers of ten. For the 16 metal-organics, hypothetical packings included, log10 of the calculated pressure over the measured one averaged +1.2, +1.9, +0.1 and +2.4, and 9 M(acac)3's entropies of sublimation were 12 to 20% too high, which r²SCAN+rVV10's high enthalpies offset.", "Hypothetical packings were off by 24% in 25 enthalpies and 15% in 6 temperatures, in rev-vdW-DF2. The worst temperature, ZrBr4's, was off by -44%.", "A second DFT program, our DFT code, repeated 44 early crystals' static energies on the same structures. It differed by a mean 1.5% in r²SCAN+rVV10, but was always lower in rev-vdW-DF2: by 4 to 7% for compounds with carbon, and by up to 18% for halides.", "In small crystals, 680 eV (six tested) or finer grids (five) moved the static energies by 0.6% at most. Another 3 Å on the least vacuum and the mesh's least repeat (eleven) moved them by up to 0.3%, or 2% in SbI3. A larger cell for the vibrations moved six crystals' entropies by up to 1.6%, and their lowest optical modes by up to 7%, but in 39 whose first cell had forces of over 0.04 eV/Å it moved the entropy by up to 6%, and in 17 of those a low mode by 10 to 58%. ", "For a random 30 early molecules of over 35 atoms, a longer search of the gas's shapes, from another seed, gained at most 0.6 kJ/mol (0.3% of the static energy). "], "spin": {"net_unpaired_electrons": "0", "about": "The lowest that was found in r²SCAN, for the molecule in its starting shape. It's held in both phases, with the crystal's molecules parallel.", "others_in_kJ_per_mol_above_it": {"2": 193}}, "sublimation": [{"change": "Mo(C12H10N3)2(NtBu)2, crystal → Mo(C12H10N3)2(NtBu)2, gas", "static_energy_kJ_per_mol": {"rev-vdW-DF2": 179.5, "r²SCAN-D4": 165.5, "r²SCAN+rVV10": 186.0, "PBE0-D4": 162.7, "range": "23.3 kJ/mol, 13% of their mean size"}, "enthalpy_at_298_K_kJ_per_mol_guessed_as_2RT_less": {"rev-vdW-DF2": 174.5, "r²SCAN-D4": 160.5, "r²SCAN+rVV10": 181.0, "PBE0-D4": 157.7, "range": "23.3 kJ/mol, 14% of their mean size"}}], "parts_of_the_first_static_energy_kJ_per_mol": {"parting_the_rigid_molecules_in_rev-vdW-DF2": 193.3, "their_relaxing_in_the_gas_in_rev-vdW-DF2": -13.8, "the_D4_term_of_r²SCAN-D4": 119.0, "the_D4_term_of_PBE0-D4": 187.4}, "in_rev-vdW-DF2": {"mean_bonds_Å": {"measured": {"Mo–N": 2.062}, "relaxed_crystal": {"Mo–N": 2.075}, "gas": {"Mo–N": 2.072}}, "crystal": {"density_g_per_cm3": 1.338, "short_contacts_between_molecules_Å": {"C···H": 2.58, "C···C": 3.34, "H···H": 2.21}, "space_group": "P2_1/c", "hall_symbol": "-P 2ybc", "cell_Å_and_degrees": [16.693, 10.474, 19.481, 90.0, 113.154, 90.0], "fractional_sites": "Mo 0.7271 0.4129 0.2874; N 0.8186 0.4546 0.1979; N 0.7554 0.1569 0.3138; N 0.6153 0.4160 0.2712; N 0.7801 0.5405 0.3456; N 0.7365 0.4797 0.1875; N 0.8532 0.3916 0.2599; N 0.7697 0.2538 0.3609; N 0.7200 0.2057 0.2470; C 0.5705 0.6337 0.9809; C 0.1224 0.3212 0.3488; C 0.9102 0.1978 0.5909; C 0.6278 0.9661 0.0590; C 0.5471 0.6352 0.0422; C 0.6496 0.5777 0.9882; C 0.0657 0.2438 0.3674; C 0.0893 0.4249 0.3006; C 0.9182 0.1094 0.5402; C 0.8540 0.3018 0.5645; C 0.6681 0.9124 0.1303; C 0.6199 0.0987 0.0518; C 0.6024 0.5840 0.1104; C 0.7054 0.5252 0.0558; C 0.9766 0.2688 0.3377; C 0.0004 0.4514 0.2706; C 0.8715 0.1247 0.4636; C 0.8073 0.3188 0.4882; C 0.6997 0.9893 0.1935; C 0.6514 0.1773 0.1146; C 0.6824 0.5298 0.1180; C 0.9432 0.3717 0.2882; C 0.8161 0.2309 0.4372; C 0.6914 0.1230 0.1860; C 0.5302 0.3385 0.3358; C 0.5588 0.5744 0.3335; C 0.4596 0.4610 0.2159; C 0.9165 0.5986 0.4470; C 0.8495 0.7296 0.3293; C 0.7784 0.7248 0.4221; C 0.5415 0.4497 0.2885; C 0.8306 0.6472 0.3869; H 0.5263 0.6725 0.9272; H 0.1922 0.3013 0.3725; H 0.9476 0.1855 0.6507; H 0.6020 0.9045 0.0099; H 0.4844 0.6751 0.0369; H 0.6678 0.5726 0.9401; H 0.0917 0.1629 0.4051; H 0.1338 0.4866 0.2868; H 0.9623 0.0279 0.5605; H 0.8465 0.3707 0.6037; H 0.6735 0.8086 0.1363; H 0.5884 0.1412 0.9965; H 0.5847 0.5846 0.1587; H 0.7662 0.4793 0.0609; H 0.9315 0.2090 0.3515; H 0.9744 0.5337 0.2342; H 0.8779 0.0563 0.4237; H 0.7636 0.4004 0.4671; H 0.7306 0.9477 0.2491; H 0.6452 0.2811 0.1090; H 0.5153 0.2498 0.3031; H 0.5910 0.3238 0.3854; H 0.4768 0.3600 0.3538; H 0.6150 0.5632 0.3871; H 0.5013 0.6018 0.3447; H 0.5740 0.6521 0.3025; H 0.4023 0.4826 0.2285; H 0.4483 0.3708 0.1845; H 0.4665 0.5375 0.1799; H 0.9039 0.5401 0.4886; H 0.9580 0.6799 0.4760; H 0.9521 0.5403 0.4212; H 0.8907 0.6774 0.3063; H 0.8839 0.8175 0.3562; H 0.7882 0.7556 0.2828; H 0.7172 0.7595 0.3787; H 0.8168 0.8079 0.4522; H 0.7626 0.6667 0.4623"}, "gas": {"Mo(C12H10N3)2(NtBu)2": {"search": "The learned potential OrbMol-v2 relaxed 64 shaken starts, with any groups turned, and no other isomer tried. DFT relaxed the shape that it has in the crystal's start, and the potential's lowest. The first ended lower, by 2.3 kJ/mol.", "ligand_atoms_at_bonding_distance": "Mo has 6 N", "dipole_D": 1.7, "structure_Å": "Mo -0.107 -0.008 0.819; N 2.043 0.294 -0.894; N -1.949 -0.020 -1.201; N -0.782 1.178 1.931; N 0.455 -1.404 1.720; N 1.752 0.871 0.267; N 1.148 -0.623 -1.089; N -1.851 -0.786 -0.120; N -1.043 0.901 -1.067; C 4.131 4.056 1.637; C 0.987 -2.751 -4.702; C -4.339 -4.146 0.316; C -0.189 3.579 -4.177; C 3.319 3.337 2.517; C 4.152 3.708 0.283; C 0.208 -3.126 -3.604; C 1.844 -1.650 -4.597; C -4.217 -3.532 -0.934; C -3.633 -3.627 1.405; C -0.942 2.432 -4.451; C 0.258 3.819 -2.876; C 2.539 2.281 2.051; C 3.372 2.660 -0.197; C 0.286 -2.411 -2.411; C 1.930 -0.925 -3.413; C -3.400 -2.418 -1.108; C -2.816 -2.511 1.248; C -1.250 1.527 -3.441; C -0.046 2.924 -1.853; C 2.559 1.934 0.692; C 1.153 -1.310 -2.305; C -2.693 -1.897 -0.009; C -0.810 1.777 -2.128; C -2.838 1.588 3.076; C -0.730 1.109 4.375; C -0.977 3.290 3.109; C 0.742 -3.802 1.484; C 2.512 -2.318 2.507; C 0.362 -2.751 3.757; C -1.309 1.787 3.123; C 0.996 -2.566 2.367; H 4.741 4.884 2.002; H 0.922 -3.309 -5.638; H -4.977 -5.022 0.439; H 0.055 4.279 -4.979; H 3.298 3.595 3.578; H 4.778 4.270 -0.414; H -0.467 -3.981 -3.676; H 2.445 -1.346 -5.457; H -4.762 -3.933 -1.792; H -3.723 -4.094 2.389; H -1.279 2.233 -5.470; H 0.851 4.709 -2.653; H 1.910 1.703 2.731; H 3.374 2.396 -1.255; H -0.320 -2.694 -1.548; H 2.580 -0.053 -3.334; H -3.296 -1.945 -2.085; H -2.265 -2.092 2.092; H -1.811 0.616 -3.652; H 0.296 3.099 -0.831; H -3.255 2.038 2.163; H -3.087 0.516 3.080; H -3.303 2.065 3.953; H -0.966 0.035 4.372; H -1.152 1.560 5.287; H 0.365 1.222 4.410; H -1.401 3.783 3.998; H -1.398 3.762 2.208; H 0.111 3.450 3.104; H -0.337 -3.964 1.346; H 1.175 -4.701 1.952; H 1.204 -3.662 0.495; H 2.966 -2.162 1.517; H 2.988 -3.188 2.985; H 2.702 -1.425 3.122; H 0.545 -1.867 4.385; H 0.794 -3.632 4.257; H -0.725 -2.904 3.672"}}}, "run_times": ["r²SCAN single point on a molecule, to choose its spin, in VASP, 2 runs (79 atoms): 93 to 344 s each on 32 vCPUs (AMD EPYC).", "rev-vdW-DF2 relaxation of a crystal and its cell in VASP (316 atoms): 4,197 s on 32 vCPUs (Intel Xeon).", "single points on a crystal, up to r²SCAN+rVV10, in VASP (316 atoms): 2,538 s on 32 vCPUs (Intel Xeon).", "single points on a crystal, up to PBE0, in VASP (316 atoms): 9,022 s on 32 vCPUs (AMD EPYC).", "rev-vdW-DF2 single point on a molecule in its crystal's shape, in VASP (79 atoms): 258 s on 32 vCPUs (AMD EPYC).", "a search of a molecule's shapes, with the learned potential OrbMol-v2 (79 atoms): 770 s on 8 vCPUs (AMD EPYC).", "rev-vdW-DF2 relaxation of a molecule in VASP, 2 runs (79 atoms): 1,828 to 2,910 s each on 32 vCPUs (AMD EPYC, Intel Xeon).", "single points on a molecule, up to r²SCAN+rVV10, in VASP (79 atoms): 628 s on 32 vCPUs (Intel Xeon).", "single points on a molecule, up to PBE0, in VASP (79 atoms): 765 s on 32 vCPUs (AMD EPYC)."]}